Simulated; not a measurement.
{"material": "amorphous AlN", "defect": "interstitial Cu", "method": "These results are calculated by density functional theory, in the hybrid HSE06 unless a key names another functional. The film is modelled by 6 periodic cells, with no surface, which were chosen from 12 for a low energy and a wide gap. First the learned potential PET-MAD-S 1.6 quenched them from the melt at about 100 K/ps, with springs to keep hot anions from pairing. r²SCAN then aged each by keeping whichever of over 100 local disturbances lowered it, and r²SCAN+rVV10 relaxed it to zero stress. Plain r²SCAN then relaxed its atoms once more. Each site is a random hollow of a cell. The film only relaxes about the defect, and isn't melted or annealed with it, so an impurity that was there during growth may be bonded otherwise. The search can move the defect by a bond or more, and to another place at each charge. Our plane-wave PAW DFT code relaxed each charge at fixed volume and spin, first in r²SCAN (500 eV) from distorted starts and from the neighbouring charges' structures, and then in HSE06 (450 eV) from the best of those, and at some sites also from the bond that two holes make in the cell with nothing added, at the k-point (¼, ¼, ¼), with Γ too for the band edges. Spin–orbit coupling and zero-point motion are left out. Charged cells have Kumagai and Oba's correction, and vertical levels that of Gake et al., both in our own code, with the film's dielectric constants from perturbation theory in r²SCAN, at Γ in one to three of its cells. A carrier that is trapped away from the defect gets a point charge of its own, even in a neutral cell. Where such a neutral has one pair and no spin, the defect's point charge is shifted by the dipole of the ions' moves. With a distant carrier the correction is rough, and can be off by more than the error stated below.", "known_error": "In our tests, mostly on vacancies, H and main-group guests in oxides and nitrides, a site's thermodynamic level in HSE06 moved by 0.05 eV in VASP at the same structures (root mean square), by 0.2 in a cell four times as large, and by 0.2 with 60% more starts, which moved a mean of six sites by 0.1. Most hardly moved, and a few by 1 eV or more. Those starts moved HSE06's vertical levels by 0.4 eV, and formation energies in both HSE06 and r²SCAN by 0.2, apart from two sites in Si₃N₄. Where we compared them, HSE06's gaps of such cells lay from about 1.5 eV under measured ones (SiO₂ and AlN) to about 1 over (Nb₂O₅), so whether a level near an edge is in a real film's gap isn't settled.", "check_against_measurements": "We found no measured level of an identified defect in an amorphous nitride. In HSE06, eleven vertical levels in amorphous oxides were 0.9 eV from measured absorption, photoemission and detrapping energies (root mean square), which misses our bar of 0.6, though an absorption also has the attraction that these leave out. The error in a change was 1.2 eV, against 2.1 for predicting none. HSE06's thermodynamic levels in two silicate glasses failed against redox potentials in melts: under 80% of pairs were in order, and changes were worse than predicting none. A melt compensates each charge and these cells don't, and the errors follow the defect's charge, by about 1 eV for each unit.", "definitions": "A level is the Fermi level at which two relaxed charges are equal in energy, whatever barrier lies between them. A vertical level keeps the atoms of its first charge, and has no attraction between electron and hole. Each method's edges are its own highest filled and lowest empty levels of the same cell with nothing added. They can be tail states, and they and the film's own traps can lie on the miscoordinated atoms that a fast quench leaves. U is the level at which a charge gains an electron less that at which it loses one. It is given only at sites where every carrier is on or beside the defect, and the spin on the Cu changes in both steps with no bond between anions made or broken, so its mean needn't be the difference of the mean levels. A carrier counts as spread if under about half of it lies in a sphere of 15 atoms' volume. So small a cell can't hold a shallow, hydrogen-like state. A state with no unpaired electron is spin-restricted. Each method has its own state of each charge, which is the lowest that it found before any correction, except that one with a spread carrier has to be 0.7 eV lower to count, and one with a carrier trapped elsewhere 0.5 eV. Charges that weren't tried can be lower, as the film itself can trap further carriers. A bond is any contact within 0.45 Å of the covalent radii's sum that no third atom bridges at over 80°. But two cations, or two anions, that have two N or O neighbours in common count as bonded only if they share a filled orbital near the gap. Formation energies have the Fermi level at the method's own valence edge, and exchange atoms with fcc Cu. They leave out what the glass itself gained, where undoing the defect shows a gain. If the Cu held all the change, its formal valence would be the charge. An atom's spin or share is that in its Voronoi cell. Where a state lists contacts between the film's cations, two that have an N or O neighbour in common appear only if they share a filled orbital near the gap. A real bond can be missing from that list.", "charges_tried": ["+3", "+2", "+1", "0", "−1"], "site": "4 of 6", "place_angstrom": [0.2, 3.93, 4.49], "the_host_cells_atoms_by_number_of_bonds_in_r2scan": {"Al": {"3": 1, "4": 46, "5": 7}, "N": {"3": 2, "4": 48, "5": 4}}, "structure_before_relaxing_made_from_the_r2scan_host": {"lattice_angstrom": [[10.64, 0.032, 0.076], [0.032, 10.43, -0.013], [0.077, -0.012, 10.576]], "positions_angstrom": {"Al1": [0.08, 3.07, 1.51], "Al2": [3.07, 3.38, 2.06], "Al3": [7.61, 7.32, 9.14], "Al4": [1.9, 0.42, 2.37], "Al5": [6.91, 9.7, 7.5], "Al6": [1.07, 4.01, 9.24], "Al7": [3.05, 5.89, 10.3], "Al8": [10.5, 1.34, 9.67], "Al9": [6.31, 9.8, 10.33], "Al10": [8.02, 2.43, 0.24], "Al11": [1.27, 5.25, 1.97], "Al12": [1.9, 6.52, 4.48], "Al13": [4.07, 3.33, 9.37], "Al14": [9.0, 4.56, 8.73], "Al15": [5.57, 10.04, 2.49], "Al16": [0.2, 6.33, 6.88], "Al17": [3.34, 9.03, 0.44], "Al18": [6.84, 1.03, 5.59], "Al19": [6.19, 1.98, 8.67], "Al20": [9.83, 1.32, 5.18], "Al21": [0.32, 9.42, 4.92], "Al22": [7.14, 7.57, 1.67], "Al23": [8.48, 9.58, 3.5], "Al24": [8.55, 4.41, 5.58], "Al25": [6.03, 8.56, 4.52], "Al26": [3.07, 5.5, 7.19], "Al27": [9.64, 6.77, 3.81], "Al28": [3.93, 2.73, 6.53], "Al29": [3.9, 0.07, 8.43], "Al30": [5.58, 2.26, 0.91], "Al31": [10.1, 0.77, 2.19], "Al32": [7.27, 4.97, 2.44], "Al33": [9.98, 9.31, 7.76], "Al34": [0.58, 8.18, 1.86], "Al35": [7.62, 2.28, 3.06], "Al36": [5.61, 3.94, 4.78], "Al37": [4.65, 7.67, 8.6], "Al38": [6.13, 4.9, 7.8], "Al39": [1.31, 8.48, 9.44], "Al40": [6.55, 5.11, 10.47], "Al41": [1.56, 1.09, 7.09], "Al42": [4.76, 6.52, 5.56], "Al43": [9.36, 9.02, 0.22], "Al44": [3.12, 8.49, 3.56], "Al45": [0.72, 3.85, 6.39], "Al46": [4.42, 5.67, 2.53], "Al47": [8.21, 7.48, 5.93], "Al48": [4.45, 10.44, 5.56], "Al49": [2.36, 1.4, 10.29], "Al50": [4.65, 2.03, 3.53], "Al51": [9.65, 6.08, 0.57], "Al52": [1.67, 2.32, 4.13], "Al53": [2.36, 8.47, 6.65], "Al54": [8.63, 2.49, 7.47], "N55": [3.01, 5.25, 1.38], "N56": [9.71, 9.47, 2.03], "N57": [10.6, 0.18, 6.51], "N58": [4.95, 9.48, 0.95], "N59": [7.79, 4.22, 7.28], "N60": [4.72, 4.62, 6.38], "N61": [1.64, 5.47, 5.97], "N62": [10.68, 4.83, 8.02], "N63": [0.83, 1.36, 0.94], "N64": [3.75, 7.24, 6.98], "N65": [3.74, 6.7, 3.94], "N66": [1.8, 8.37, 4.89], "N67": [5.96, 6.11, 1.59], "N68": [8.29, 8.37, 7.62], "N69": [3.0, 1.65, 3.05], "N70": [4.53, 3.91, 3.27], "N71": [0.29, 4.58, 0.42], "N72": [9.78, 2.97, 5.95], "N73": [6.18, 9.81, 5.86], "N74": [5.14, 1.95, 5.31], "N75": [9.07, 2.22, 1.83], "N76": [2.22, 9.07, 2.0], "N77": [7.67, 8.48, 10.61], "N78": [9.43, 6.05, 5.59], "N79": [1.22, 3.64, 2.88], "N80": [6.49, 6.97, 5.33], "N81": [6.93, 3.66, 1.12], "N82": [2.08, 2.57, 5.98], "N83": [2.85, 4.7, 8.9], "N84": [5.98, 6.44, 8.87], "N85": [4.34, 1.9, 8.16], "N86": [7.38, 3.95, 4.11], "N87": [0.79, 7.99, 7.64], "N88": [1.35, 2.11, 8.81], "N89": [9.18, 2.68, 9.31], "N90": [6.01, 1.41, 2.54], "N91": [8.37, 5.76, 9.91], "N92": [7.35, 1.2, 7.38], "N93": [10.2, 10.01, 9.45], "N94": [0.72, 6.65, 3.0], "N95": [8.64, 6.3, 2.25], "N96": [5.84, 3.79, 9.25], "N97": [2.64, 10.11, 9.72], "N98": [5.47, 9.42, 8.65], "N99": [0.48, 0.73, 3.77], "N100": [3.13, 7.59, 9.82], "N101": [10.71, 7.64, 0.24], "N102": [6.7, 1.21, 10.29], "N103": [3.04, 10.24, 6.79], "N104": [3.68, 2.52, 0.43], "N105": [9.35, 8.5, 4.69], "N106": [8.22, 0.94, 4.32], "N107": [6.93, 8.87, 2.96], "N108": [4.47, 9.58, 3.95], "Cu109": [0.2, 3.93, 4.49]}}, "gap_in_hse06_ev": 3.6, "gap_in_r2scan_ev": 2.86, "levels": [{"charges": "+3/+2", "above_valence_edge_in_hse06_ev": 0.77, "below_conduction_edge_in_hse06_ev": 2.84, "above_valence_edge_in_r2scan_ev": -0.09}, {"charges": "+2/+1", "above_valence_edge_in_hse06_ev": 0.17, "below_conduction_edge_in_hse06_ev": 3.43, "above_valence_edge_in_r2scan_ev": -0.24}, {"charges": "+1/0", "above_valence_edge_in_hse06_ev": 3.3, "below_conduction_edge_in_hse06_ev": 0.31, "above_valence_edge_in_r2scan_ev": 2.62}, {"charges": "0/−1", "above_valence_edge_in_hse06_ev": 3.11, "below_conduction_edge_in_hse06_ev": 0.49, "above_valence_edge_in_r2scan_ev": 2.44}, {"charges": "+3/+1", "above_valence_edge_in_hse06_ev": 0.47, "below_conduction_edge_in_hse06_ev": 3.13, "above_valence_edge_in_r2scan_ev": -0.16}, {"charges": "+1/−1", "above_valence_edge_in_hse06_ev": 3.21, "below_conduction_edge_in_hse06_ev": 0.4, "above_valence_edge_in_r2scan_ev": 2.53}], "vertical_levels": [{"from_charge": "+2", "to_charge": "+1", "above_valence_edge_in_hse06_ev": 1.1, "below_conduction_edge_in_hse06_ev": 2.5}, {"from_charge": "+1", "to_charge": "+2", "above_valence_edge_in_hse06_ev": -0.8, "below_conduction_edge_in_hse06_ev": 4.41, "notes_on_hse06": ["Here it lies within the valence band."]}, {"from_charge": "0", "to_charge": "+1", "above_valence_edge_in_hse06_ev": 2.15, "below_conduction_edge_in_hse06_ev": 1.46}, {"from_charge": "−1", "to_charge": "0", "above_valence_edge_in_hse06_ev": 2.13, "below_conduction_edge_in_hse06_ev": 1.47}], "u_by_charge_in_hse06_ev": {"+1": 3.13, "0": -0.19}, "gained_by_the_glass_itself_in_hse06_ev": 0.15, "gained_by_the_glass_itself_in_r2scan_ev": 0.15, "states_in_hse06": [{"charge": "+3", "unpaired_electrons": 0, "carriers": "on or beside the defect", "lowest_of_the_charges_tried_at_fermi_levels": "below 0.47 eV", "formation_energy_in_r2scan_ev": 0.89, "correction_included_in_hse06_ev": 1.78, "bonds_of_the_added_Cu": "N at 2.00, N at 2.06, N at 2.34, Al at 2.57 Å", "new_bonds_between_anions": ["N75–N81 at 1.53 Å"], "other_minima": [{"uncorrected_energy_over_this_in_hse06_ev": 0.92, "unpaired_electrons": 2, "carriers": "some trapped elsewhere in the film"}, {"uncorrected_energy_over_this_in_hse06_ev": 1.38, "unpaired_electrons": 0}], "unpaired_electrons_tried_in_either_method": [0, 2], "starts": {"HSE06": 3, "r²SCAN": 25}, "largest_force_ev_per_angstrom": 0.014, "relaxed_positions_of_atoms_that_moved_over_0.15_angstrom": {"Al1": [0.19, 3.17, 1.39], "Al8": [10.35, 1.39, 9.64], "Al10": [7.51, 2.69, -0.13], "Al13": [4.17, 3.31, 9.49], "Al19": [6.14, 1.82, 8.57], "Al22": [7.29, 7.47, 1.71], "Al24": [8.46, 4.52, 5.64], "Al30": [5.08, 1.32, 0.85], "Al31": [9.97, 0.93, 2.24], "Al32": [7.52, 4.94, 2.53], "Al40": [6.54, 5.41, 10.38], "Al49": [2.2, 1.39, 10.24], "N58": [4.87, 9.86, 0.91], "N67": [6.14, 5.9, 1.6], "N71": [0.42, 4.68, 0.37], "N75": [9.15, 2.66, 2.11], "N81": [7.91, 3.35, 1.54], "N96": [6.06, 3.74, 9.51], "N104": [3.57, 2.39, 0.42], "Cu109": [-0.44, 3.59, 3.89]}}, {"charge": "+2", "unpaired_electrons": 1, "carriers": "on or beside the defect", "formation_energy_in_r2scan_ev": 0.8, "correction_included_in_hse06_ev": 1.08, "bonds_of_the_added_Cu": "N at 1.94, N at 2.05, N at 2.14, Al at 2.46 Å", "atoms_with_most_spin": [{"atom": "Cu109", "spin": 0.49}, {"atom": "N95", "spin": 0.26, "from_the_added_atom_angstrom": 2.1, "bonds": "Al at 1.89, Al at 1.94, Al at 2.00, Cu at 2.05 Å"}, {"atom": "N79", "spin": 0.11, "from_the_added_atom_angstrom": 1.9, "bonds": "Al at 1.88, Al at 1.89, Al at 1.91, Cu at 1.94 Å"}], "other_minima": [{"uncorrected_energy_over_this_in_hse06_ev": 1.96, "unpaired_electrons": 1, "carriers": "some trapped elsewhere in the film"}], "unpaired_electrons_tried_in_either_method": [1], "starts": {"HSE06": 2, "r²SCAN": 24}, "largest_force_ev_per_angstrom": 0.018, "relaxed_positions_of_atoms_that_moved_over_0.15_angstrom": {"Al2": [3.28, 3.43, 1.94], "Al7": [2.89, 5.85, 10.34], "Al22": [6.48, 7.91, 1.41], "Al24": [8.51, 4.48, 5.72], "N58": [5.09, 9.2, 0.98], "N69": [2.89, 1.88, 2.98], "N79": [0.73, 3.69, 3.03], "N95": [8.96, 5.75, 2.43], "N108": [4.41, 9.73, 3.92], "Cu109": [-1.14, 4.06, 3.42]}}, {"charge": "+1", "unpaired_electrons": 0, "carriers": "on or beside the defect", "lowest_of_the_charges_tried_at_fermi_levels": "above 0.47 eV and below 3.21 eV", "formation_energy_in_r2scan_ev": 0.57, "correction_included_in_hse06_ev": 0.36, "bonds_of_the_added_Cu": "N at 2.04, N at 2.04, Al at 2.42, Al at 2.65 Å", "unpaired_electrons_tried_in_either_method": [0, 2], "starts": {"HSE06": 1, "r²SCAN": 16}, "largest_force_ev_per_angstrom": 0.033, "relaxed_positions_of_atoms_that_moved_over_0.15_angstrom": {"Al22": [6.5, 7.9, 1.42], "N58": [5.1, 9.19, 0.98], "N95": [8.93, 5.86, 2.4], "Cu109": [-0.82, 4.25, 3.26]}}, {"charge": "0", "unpaired_electrons": 1, "carriers": "on or beside the defect", "formation_energy_in_r2scan_ev": 3.18, "bonds_of_the_added_Cu": "N at 2.03, N at 2.27, Al at 2.52, Al at 2.54, Al at 2.56 Å", "atoms_with_most_spin": [{"atom": "Cu109", "spin": 0.29}, {"atom": "N72", "spin": 0.11, "from_the_added_atom_angstrom": 2.9, "bonds": "Al at 1.81, Al at 1.87, Al at 1.90, Al at 1.97 Å"}], "other_minima": [{"uncorrected_energy_over_this_in_hse06_ev": 0.16, "unpaired_electrons": 1}], "unpaired_electrons_tried_in_either_method": [1], "starts": {"HSE06": 2, "r²SCAN": 22}, "largest_force_ev_per_angstrom": 0.024, "relaxed_positions_of_atoms_that_moved_over_0.15_angstrom": {"Al22": [6.51, 7.9, 1.44], "N58": [5.1, 9.18, 1.0], "N72": [9.72, 2.86, 6.11], "N79": [1.27, 3.62, 2.74], "N95": [9.0, 5.78, 2.41], "Cu109": [-0.51, 4.18, 3.53]}}, {"charge": "−1", "unpaired_electrons": 0, "carriers": "on or beside the defect", "lowest_of_the_charges_tried_at_fermi_levels": "above 3.21 eV", "formation_energy_in_r2scan_ev": 5.62, "correction_included_in_hse06_ev": -0.01, "bonds_of_the_added_Cu": "N at 2.03, Al at 2.49, Al at 2.60, Al at 2.63 Å", "unpaired_electrons_tried_in_either_method": [0], "starts": {"HSE06": 1, "r²SCAN": 20}, "largest_force_ev_per_angstrom": 0.025, "relaxed_positions_of_atoms_that_moved_over_0.15_angstrom": {"Al1": [0.08, 3.07, 1.33], "Al22": [6.52, 7.9, 1.44], "Al27": [9.73, 6.64, 3.88], "Al45": [0.61, 3.85, 6.14], "Al54": [8.55, 2.42, 7.62], "N58": [5.1, 9.18, 1.0], "N71": [0.38, 4.59, 0.27], "N72": [9.7, 2.76, 6.29], "N79": [1.33, 3.62, 2.61], "N95": [9.0, 5.79, 2.38], "Cu109": [-0.32, 4.05, 3.72]}}]}